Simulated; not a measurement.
{"formula": "CsPO2N2H4", "space_group": "P4_32_12", "property": "infrared spectrum", "method": {"name": "r²SCAN, from the harmonic vibrations at Γ and the Born charges", "program": "dft", "known_error": "In our tests of r²SCAN on 200 measured infrared and Raman lines of 41 crystals, half of the frequencies were within 1.6% and nine in ten within 7%, soft ones worst, but no intensity was compared with a measurement."}, "notes": ["By symmetry, the optical modes are 14A1 + 16B1 + 14B2, seen in Raman spectra alone; 15A2, seen in infrared spectra alone; and 29E, seen in both Raman and infrared spectra.", "Only a few kinds of bond are examined in naming a mode's motion, so it may also stretch others.", "The lines are at their harmonic, transverse frequencies. Stability away from Γ wasn't calculated. Intensities are areas, averaged over directions and for a mole of the formula as it's written. A relative one has the largest as 100, and is null where symmetry forbids the line. Brackets give the direction of the field that is absorbed. Only the main shares of the kinetic energy are given.", "Harmonic stretches of bonds to H lie several per cent above the real ones.", "The remaining notes are on the crystal's structure and ground state.", "The gap in r²SCAN is typically 20 to 30% too narrow, by our tests."], "caution": "Some of these results are doubtful; see the notes after them.", "values": {"infrared_active_lines": 44, "strongest_line_cm-1": 785, "its_intensity_km_per_mol": 567, "total_intensity_km_per_mol": 4601, "highest_polar_longitudinal_frequency_cm-1": 3480, "lines": [{"frequency_cm-1": 28, "symmetry": "B1", "relative_intensity": null, "raman_active": true, "kinetic_energy": "Cs 63%"}, {"frequency_cm-1": 31, "symmetry": "A1", "relative_intensity": null, "raman_active": true, "kinetic_energy": "Cs 67%"}, {"frequency_cm-1": 41, "symmetry": "A2 (∥ c)", "relative_intensity": 0, "raman_active": false, "kinetic_energy": "Cs 76%"}, {"frequency_cm-1": 44, "symmetry": "B2", "relative_intensity": null, "raman_active": true, "kinetic_energy": "Cs 73%"}, {"frequency_cm-1": 49, "symmetry": "E (⊥ c)", "relative_intensity": 0, "raman_active": true, "kinetic_energy": "Cs 82%"}, {"frequency_cm-1": 58, "symmetry": "E (⊥ c)", "relative_intensity": 0, "raman_active": true, "kinetic_energy": "Cs 95%"}, {"frequency_cm-1": 59, "symmetry": "B1", "relative_intensity": null, "raman_active": true, "kinetic_energy": "Cs 97%"}, {"frequency_cm-1": 73, "symmetry": "A2 (∥ c)", "relative_intensity": 6, "raman_active": false, "kinetic_energy": "Cs 41%, O 22%, P 20%", "motion": "shifts PO₂N₂H₄ groups"}, {"frequency_cm-1": 86, "symmetry": "E (⊥ c)", "relative_intensity": 1, "raman_active": true, "kinetic_energy": "N 36%, O 28%, P 22%", "motion": "shifts PO₂N₂H₄ groups"}, {"frequency_cm-1": 91, "symmetry": "B2", "relative_intensity": null, "raman_active": true, "kinetic_energy": "O 34%, N 33%, Cs 19%", "motion": "turns PO₂N₂H₄ groups"}, {"frequency_cm-1": 97, "symmetry": "B1", "relative_intensity": null, "raman_active": true, "kinetic_energy": "Cs 35%, P 21%, O 21%", "motion": "shifts PO₂N₂H₄ groups"}, {"frequency_cm-1": 100, "symmetry": "E (⊥ c)", "relative_intensity": 11, "raman_active": true, "kinetic_energy": "Cs 34%, O 24%, P 21%", "motion": "shifts PO₂N₂H₄ groups"}, {"frequency_cm-1": 102, "symmetry": "A2 (∥ c)", "relative_intensity": 0, "raman_active": false, "kinetic_energy": "N 31%, O 26%, Cs 21%"}, {"frequency_cm-1": 104, "symmetry": "A1", "relative_intensity": null, "raman_active": true, "kinetic_energy": "Cs 32%, O 25%, P 23%", "motion": "shifts PO₂N₂H₄ groups"}, {"frequency_cm-1": 111, "symmetry": "E (⊥ c)", "relative_intensity": 0, "raman_active": true, "kinetic_energy": "O 36%, P 24%, N 24%", "motion": "shifts PO₂N₂H₄ groups"}, {"frequency_cm-1": 112, "symmetry": "B1", "relative_intensity": null, "raman_active": true, "kinetic_energy": "O 42%, P 31%, N 21%", "motion": "shifts PO₂N₂H₄ groups"}, {"frequency_cm-1": 134, "symmetry": "A2 (∥ c)", "relative_intensity": 1, "raman_active": false, "kinetic_energy": "O 65%, N 21%", "motion": "turns PO₂N₂H₄ groups"}, {"frequency_cm-1": 136, "symmetry": "E (⊥ c)", "relative_intensity": 1, "raman_active": true, "kinetic_energy": "O 43%, N 39%", "motion": "turns PO₂N₂H₄ groups"}, {"frequency_cm-1": 138, "symmetry": "B1", "relative_intensity": null, "raman_active": true, "kinetic_energy": "N 54%, O 38%", "motion": "turns PO₂N₂H₄ groups"}, {"frequency_cm-1": 140, "symmetry": "A1", "relative_intensity": null, "raman_active": true, "kinetic_energy": "O 49%, N 42%", "motion": "turns PO₂N₂H₄ groups"}, {"frequency_cm-1": 145, "symmetry": "B2", "relative_intensity": null, "raman_active": true, "kinetic_energy": "O 41%, N 28%, P 18%"}, {"frequency_cm-1": 146, "symmetry": "E (⊥ c)", "relative_intensity": 4, "raman_active": true, "kinetic_energy": "O 63%, N 30%", "motion": "turns PO₂N₂H₄ groups"}, {"frequency_cm-1": 152, "symmetry": "B1", "relative_intensity": null, "raman_active": true, "kinetic_energy": "O 49%, N 44%", "motion": "turns PO₂N₂H₄ groups"}, {"frequency_cm-1": 166, "symmetry": "E (⊥ c)", "relative_intensity": 1, "raman_active": true, "kinetic_energy": "N 54%, O 30%", "motion": "turns PO₂N₂H₄ groups"}, {"frequency_cm-1": 176, "symmetry": "A2 (∥ c)", "relative_intensity": 2, "raman_active": false, "kinetic_energy": "N 65%, O 25%", "motion": "turns PO₂N₂H₄ groups"}, {"frequency_cm-1": 343, "symmetry": "A1", "relative_intensity": null, "raman_active": true, "kinetic_energy": "N 54%, O 31%", "motion": "bends PO₂N₂H₄ groups"}, {"frequency_cm-1": 348, "symmetry": "B2", "relative_intensity": null, "raman_active": true, "kinetic_energy": "N 46%, O 38%, H 17%", "motion": "bends PO₂N₂H₄ groups"}, {"frequency_cm-1": 351, "symmetry": "E (⊥ c)", "relative_intensity": 2, "raman_active": true, "kinetic_energy": "N 54%, O 31%", "motion": "bends PO₂N₂H₄ groups"}, {"frequency_cm-1": 366, "symmetry": "E (⊥ c)", "relative_intensity": 0, "raman_active": true, "kinetic_energy": "O 48%, N 36%, H 16%", "motion": "bends PO₂N₂H₄ groups"}, {"frequency_cm-1": 371, "symmetry": "A1", "relative_intensity": null, "raman_active": true, "kinetic_energy": "O 46%, N 38%, H 15%", "motion": "bends PO₂N₂H₄ groups"}, {"frequency_cm-1": 372, "symmetry": "B2", "relative_intensity": null, "raman_active": true, "kinetic_energy": "O 44%, N 42%", "motion": "bends PO₂N₂H₄ groups"}, {"frequency_cm-1": 427, "symmetry": "E (⊥ c)", "relative_intensity": 2, "raman_active": true, "kinetic_energy": "O 32%, N 27%, H 22%", "motion": "bends PO₂N₂H₄ groups"}, {"frequency_cm-1": 428, "symmetry": "B1", "relative_intensity": null, "raman_active": true, "kinetic_energy": "O 30%, N 29%, H 22%", "motion": "bends PO₂N₂H₄ groups"}, {"frequency_cm-1": 428, "symmetry": "A2 (∥ c)", "relative_intensity": 0, "raman_active": false, "kinetic_energy": "O 31%, N 26%, H 24%", "motion": "bends PO₂N₂H₄ groups"}, {"frequency_cm-1": 474, "symmetry": "A1", "relative_intensity": null, "raman_active": true, "kinetic_energy": "O 50%, P 20%, N 19%", "motion": "bends PO₂N₂H₄ groups"}, {"frequency_cm-1": 482, "symmetry": "E (⊥ c)", "relative_intensity": 18, "raman_active": true, "kinetic_energy": "O 47%, N 25%, P 19%", "motion": "bends PO₂N₂H₄ groups"}, {"frequency_cm-1": 489, "symmetry": "B2", "relative_intensity": null, "raman_active": true, "kinetic_energy": "O 46%, N 28%, P 19%", "motion": "bends PO₂N₂H₄ groups"}, {"frequency_cm-1": 494, "symmetry": "A2 (∥ c)", "relative_intensity": 25, "raman_active": false, "kinetic_energy": "O 48%, N 25%, P 24%", "motion": "bends PO₂N₂H₄ groups"}, {"frequency_cm-1": 516, "symmetry": "E (⊥ c)", "relative_intensity": 5, "raman_active": true, "kinetic_energy": "O 46%, N 30%, P 19%", "motion": "bends PO₂N₂H₄ groups"}, {"frequency_cm-1": 520, "symmetry": "B1", "relative_intensity": null, "raman_active": true, "kinetic_energy": "O 43%, N 33%, P 19%", "motion": "bends PO₂N₂H₄ groups"}, {"frequency_cm-1": 568, "symmetry": "A1", "relative_intensity": null, "raman_active": true, "kinetic_energy": "H 94%", "motion": "bends PO₂N₂H₄ groups"}, {"frequency_cm-1": 574, "symmetry": "E (⊥ c)", "relative_intensity": 3, "raman_active": true, "kinetic_energy": "H 96%", "motion": "bends PO₂N₂H₄ groups"}, {"frequency_cm-1": 580, "symmetry": "B1", "relative_intensity": null, "raman_active": true, "kinetic_energy": "H 98%", "motion": "bends PO₂N₂H₄ groups"}, {"frequency_cm-1": 674, "symmetry": "B2", "relative_intensity": null, "raman_active": true, "kinetic_energy": "H 95%", "motion": "bends PO₂N₂H₄ groups"}, {"frequency_cm-1": 683, "symmetry": "E (⊥ c)", "relative_intensity": 14, "raman_active": true, "kinetic_energy": "H 95%", "motion": "bends PO₂N₂H₄ groups"}, {"frequency_cm-1": 689, "symmetry": "A2 (∥ c)", "relative_intensity": 0, "raman_active": false, "kinetic_energy": "H 94%", "motion": "bends PO₂N₂H₄ groups"}, {"frequency_cm-1": 754, "symmetry": "A1", "relative_intensity": null, "raman_active": true, "kinetic_energy": "N 60%, H 28%", "motion": "stretches P–N symmetrically"}, {"frequency_cm-1": 756, "symmetry": "E (⊥ c)", "relative_intensity": 11, "raman_active": true, "kinetic_energy": "N 48%, H 41%"}, {"frequency_cm-1": 765, "symmetry": "B1", "relative_intensity": null, "raman_active": true, "kinetic_energy": "H 81%", "motion": "bends PO₂N₂H₄ groups"}, {"frequency_cm-1": 782, "symmetry": "B2", "relative_intensity": null, "raman_active": true, "kinetic_energy": "N 63%", "motion": "stretches P–N symmetrically"}, {"frequency_cm-1": 785, "symmetry": "A2 (∥ c)", "relative_intensity": 100, "raman_active": false, "kinetic_energy": "H 70%, N 24%", "motion": "bends PO₂N₂H₄ groups"}, {"frequency_cm-1": 806, "symmetry": "E (⊥ c)", "relative_intensity": 40, "raman_active": true, "kinetic_energy": "H 60%, N 28%", "motion": "bends PO₂N₂H₄ groups"}, {"frequency_cm-1": 829, "symmetry": "A2 (∥ c)", "relative_intensity": 17, "raman_active": false, "kinetic_energy": "P 37%, N 36%, H 28%", "motion": "stretches P–N antisymmetrically"}, {"frequency_cm-1": 842, "symmetry": "E (⊥ c)", "relative_intensity": 28, "raman_active": true, "kinetic_energy": "N 35%, P 35%, H 28%", "motion": "stretches P–N antisymmetrically"}, {"frequency_cm-1": 853, "symmetry": "B1", "relative_intensity": null, "raman_active": true, "kinetic_energy": "P 45%, N 39%, H 15%", "motion": "stretches P–N antisymmetrically"}, {"frequency_cm-1": 861, "symmetry": "A1", "relative_intensity": null, "raman_active": true, "kinetic_energy": "H 57%, N 21%", "motion": "bends PO₂N₂H₄ groups"}, {"frequency_cm-1": 873, "symmetry": "B2", "relative_intensity": null, "raman_active": true, "kinetic_energy": "H 79%, N 15%", "motion": "bends PO₂N₂H₄ groups"}, {"frequency_cm-1": 879, "symmetry": "E (⊥ c)", "relative_intensity": 1, "raman_active": true, "kinetic_energy": "H 54%, N 25%, P 15%", "motion": "bends PO₂N₂H₄ groups"}, {"frequency_cm-1": 1001, "symmetry": "B2", "relative_intensity": null, "raman_active": true, "kinetic_energy": "H 84%", "motion": "bends PO₂N₂H₄ groups"}, {"frequency_cm-1": 1003, "symmetry": "E (⊥ c)", "relative_intensity": 0, "raman_active": true, "kinetic_energy": "H 87%", "motion": "bends PO₂N₂H₄ groups"}, {"frequency_cm-1": 1005, "symmetry": "A1", "relative_intensity": null, "raman_active": true, "kinetic_energy": "H 88%", "motion": "bends PO₂N₂H₄ groups"}, {"frequency_cm-1": 1047, "symmetry": "E (⊥ c)", "relative_intensity": 73, "raman_active": true, "kinetic_energy": "O 50%, H 28%, P 17%", "motion": "stretches P–O symmetrically"}, {"frequency_cm-1": 1049, "symmetry": "B2", "relative_intensity": null, "raman_active": true, "kinetic_energy": "O 66%, P 28%", "motion": "stretches P–O symmetrically"}, {"frequency_cm-1": 1051, "symmetry": "B1", "relative_intensity": null, "raman_active": true, "kinetic_energy": "H 65%, O 23%", "motion": "bends PO₂N₂H₄ groups"}, {"frequency_cm-1": 1057, "symmetry": "A2 (∥ c)", "relative_intensity": 4, "raman_active": false, "kinetic_energy": "H 72%, O 17%", "motion": "bends PO₂N₂H₄ groups"}, {"frequency_cm-1": 1058, "symmetry": "A1", "relative_intensity": null, "raman_active": true, "kinetic_energy": "O 66%, P 30%", "motion": "stretches P–O symmetrically"}, {"frequency_cm-1": 1061, "symmetry": "E (⊥ c)", "relative_intensity": 13, "raman_active": true, "kinetic_energy": "H 43%, O 37%"}, {"frequency_cm-1": 1208, "symmetry": "A2 (∥ c)", "relative_intensity": 33, "raman_active": false, "kinetic_energy": "P 47%, O 41%", "motion": "stretches P–O antisymmetrically"}, {"frequency_cm-1": 1228, "symmetry": "E (⊥ c)", "relative_intensity": 83, "raman_active": true, "kinetic_energy": "P 46%, O 39%", "motion": "stretches P–O antisymmetrically"}, {"frequency_cm-1": 1230, "symmetry": "B1", "relative_intensity": null, "raman_active": true, "kinetic_energy": "P 45%, O 36%, H 16%", "motion": "stretches P–O antisymmetrically"}, {"frequency_cm-1": 1623, "symmetry": "A2 (∥ c)", "relative_intensity": 2, "raman_active": false, "kinetic_energy": "H 91%", "motion": "bends PO₂N₂H₄ groups"}, {"frequency_cm-1": 1625, "symmetry": "E (⊥ c)", "relative_intensity": 13, "raman_active": true, "kinetic_energy": "H 91%", "motion": "bends PO₂N₂H₄ groups"}, {"frequency_cm-1": 1627, "symmetry": "B2", "relative_intensity": null, "raman_active": true, "kinetic_energy": "H 92%", "motion": "bends PO₂N₂H₄ groups"}, {"frequency_cm-1": 1632, "symmetry": "B1", "relative_intensity": null, "raman_active": true, "kinetic_energy": "H 92%", "motion": "bends PO₂N₂H₄ groups"}, {"frequency_cm-1": 1633, "symmetry": "E (⊥ c)", "relative_intensity": 13, "raman_active": true, "kinetic_energy": "H 92%", "motion": "bends PO₂N₂H₄ groups"}, {"frequency_cm-1": 1635, "symmetry": "A1", "relative_intensity": null, "raman_active": true, "kinetic_energy": "H 93%", "motion": "bends PO₂N₂H₄ groups"}, {"frequency_cm-1": 3355, "symmetry": "B1", "relative_intensity": null, "raman_active": true, "kinetic_energy": "H 95%", "motion": "stretches N–H symmetrically"}, {"frequency_cm-1": 3356, "symmetry": "E (⊥ c)", "relative_intensity": 77, "raman_active": true, "kinetic_energy": "H 95%", "motion": "stretches N–H symmetrically"}, {"frequency_cm-1": 3357, "symmetry": "A1", "relative_intensity": null, "raman_active": true, "kinetic_energy": "H 95%", "motion": "stretches N–H symmetrically"}, {"frequency_cm-1": 3380, "symmetry": "A2 (∥ c)", "relative_intensity": 43, "raman_active": false, "kinetic_energy": "H 95%", "motion": "stretches N–H symmetrically"}, {"frequency_cm-1": 3390, "symmetry": "E (⊥ c)", "relative_intensity": 34, "raman_active": true, "kinetic_energy": "H 96%", "motion": "stretches N–H symmetrically"}, {"frequency_cm-1": 3393, "symmetry": "B2", "relative_intensity": null, "raman_active": true, "kinetic_energy": "H 96%", "motion": "stretches N–H symmetrically"}, {"frequency_cm-1": 3469, "symmetry": "A2 (∥ c)", "relative_intensity": 27, "raman_active": false, "kinetic_energy": "H 92%", "motion": "stretches N–H antisymmetrically"}, {"frequency_cm-1": 3469, "symmetry": "A1", "relative_intensity": null, "raman_active": true, "kinetic_energy": "H 92%", "motion": "stretches N–H antisymmetrically"}, {"frequency_cm-1": 3470, "symmetry": "E (⊥ c)", "relative_intensity": 3, "raman_active": true, "kinetic_energy": "H 92%", "motion": "stretches N–H antisymmetrically"}, {"frequency_cm-1": 3470, "symmetry": "B1", "relative_intensity": null, "raman_active": true, "kinetic_energy": "H 92%", "motion": "stretches N–H antisymmetrically"}, {"frequency_cm-1": 3472, "symmetry": "B2", "relative_intensity": null, "raman_active": true, "kinetic_energy": "H 91%", "motion": "stretches N–H antisymmetrically"}, {"frequency_cm-1": 3473, "symmetry": "E (⊥ c)", "relative_intensity": 98, "raman_active": true, "kinetic_energy": "H 91%", "motion": "stretches N–H antisymmetrically"}]}, "structure": {"cell": {"a": 5.603, "c": 15.452}, "sites": [["Cs", "4a", 0.1421, 0.1421, 0], ["P", "4a", 0.6015, 0.6015, 0], ["O", "8b", 0.1354, 0.1458, 0.7931], ["N", "8b", 0.1344, 0.691, 0.1717], ["H", "8b", 0.0173, 0.3726, 0.441], ["H", "8b", 0.2139, 0.2177, 0.6136]], "relaxed_in": "r²SCAN", "starting_structure": "a calculated one from the Materials Project"}, "ground_state": {"method": "r²SCAN", "program": "dft", "energy_above_hull_meV_per_atom": 0, "magnetic_order": "none"}, "notes_on_the_results": {"notes": ["The second strongest line, at 3473 cm⁻¹, is 98% as strong as the strongest, so a small error could make them change places.", "The Born charges, as means over directions and each element's atoms, are 1.35 for Cs, 2.98 for P, −1.57 for O, −1.32 for N and 0.37 for H. A line's dipole needn't follow from the mean Born charges, since their principal values run from −2.21 to −1.22 for O, from −1.77 to −0.97 for N and from 0.14 to 0.67 for H."]}, "run_times": {"this_property": ["r²SCAN DFPT Γ-point phonons, permittivity and Born charges with their ground state (40 atoms, 16 k-points, further k-points of its own for the field's response): 2.2 min on 4 vCPUs (Intel Xeon 6975P-C)."]}}